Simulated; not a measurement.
{"formula": "Nb3Au", "space_group": "Pm-3n", "property": "relaxed structure and ground state", "method": {"name": "rev-vdW-DF2", "program": "VASP 6.6.1", "in_general": "The crystal is relaxed with density functional theory in VASP, a plane-wave PAW code, using rev-vdW-DF2, a nonlocal van der Waals functional, with spin. DFT starts from a learned potential's guess (PET-MAD or PET-OMat) where that lies near the starting structure, and from the starting structure too where the guess goes far. A few collinear magnetic orders are tried wherever a moment survives, and the relaxation keeps the starting symmetry unless such an order lowers it. All this is at 0 K, for perfectly ordered crystals, without zero-point energy, spin–orbit coupling or a Hubbard U. VASP gives the energies, forces and stresses, and our own optimiser moves the atoms and the cell, with the stress corrected for the finite cutoff."}, "structure": {"cell": {"a": 5.208}, "sites": [["Nb", "6c", 0.25, 0, 0.5], ["Au", "2a", 0, 0, 0]], "relaxed_in": "rev-vdW-DF2", "starting_structure": "a measured one from the Crystallography Open Database", "before_relaxation": {"space_group": "Pm-3n", "cell": {"a": 5.208}, "sites": [["Nb", "6c", 0.25, 0, 0.5], ["Au", "2a", 0, 0, 0]]}}, "values": {"volume_Å3_per_atom": 17.66, "density_g_per_cm3": 11.18, "formation_energy_eV_per_atom": -0.112, "band_gap_eV": 0.0, "magnetic_order": "none"}, "measured": ["Measured at an unlisted temperature: a = 5.208 Å (Flükiger et al., Physics Letters A, 1969; COD 1510254). The relaxed volume is the same."], "notes_on_the_results": {"notes": ["Relaxed Nb₃Au: space group Pm-3n, 8 atoms in the primitive cell, 17.66 Å³ per atom, 11.18 g/cm³", "Neighbours: Nb has 10 Nb (2 at 2.60 and 8 at 3.19 Å) and 4 Au at 2.91 Å. Au has 12 Nb at 2.91 Å [icosahedron].", "Formation energy: −0.112 eV per atom, from bcc Nb (space group Im-3m) and fcc Au (space group Fm-3m).", "Magnetism: no moments. No lower state came from starting with parallel or opposed spins.", "Band gap (rev-vdW-DF2): none, so it is a metal. The density of states at the Fermi level, averaged over about 0.1 eV, is 1.70 per eV per atom."]}, "run_times": {"this_calculation": ["VASP, rev-vdW-DF2 single point, 6 runs (8 atoms): from 35 s (256 k-points, light settings) to 2.1 min (256 k-points, spin-polarised, light settings) on 16 vCPUs (AMD EPYC), summing to 8.5 min.", "VASP, rev-vdW-DF2 single point, 3 runs (16 atoms, 128 k-points, spin-polarised, light settings): 2.6 to 4.4 min each on 32 vCPUs, summing to 9.9 min.", "The learned potential PET-OMat, finite-difference Hessian to precondition DFT's relaxation (8 atoms): 11 s on 4 vCPUs (AMD EPYC).", "VASP, rev-vdW-DF2 relaxation (8 atoms, 128 k-points, 3 steps): 2.6 min on 16 vCPUs (AMD EPYC).", "VASP, rev-vdW-DF2 single point with band energies (8 atoms, 500 k-points, bands at 48 k-points): 2.0 min on 16 vCPUs (Intel Xeon).", "Together these used 8.8 vCPU-hours."]}}